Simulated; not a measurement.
{"formula": "SrYSn6", "space_group": "P4/mmm", "property": "phonon-limited electrical resistivity", "method": {"name": "An attempt at harmonic phonons and their coupling to the electrons by linear response in r²SCAN, without spin–orbit coupling", "program": "dft", "known_error": "In our tests, several metals that have been made had an imaginary phonon in PBEsol, and of the 48 that didn't, three had one in r²SCAN."}, "notes": ["The remaining notes are on the crystal's structure and ground state.", "r²SCAN puts grey tin, the reference for Sn, about 0.1 eV per atom too far below white tin, the metal (against the real difference in Mehl et al., arXiv:2010.07168). So a metal's formation energy can be about 0.1 eV too high for each Sn atom, as our fit to measured intermetallics also finds, with a wide scatter. That changes its energy above the hull only where elemental Sn is a competing phase."], "values": {"resistivity_300K_microohm_cm": null}, "structure": {"cell": {"a": 4.788, "c": 9.436}, "sites": [["Sr", "1a", 0, 0, 0], ["Y", "1b", 0, 0, 0.5], ["Sn", "1c", 0.5, 0.5, 0], ["Sn", "1d", 0.5, 0.5, 0.5], ["Sn", "4i", 0, 0.5, 0.2574]], "relaxed_in": "r²SCAN", "starting_structure": "a calculated one from the Alexandria database"}, "ground_state": {"method": "r²SCAN", "program": "dft", "energy_above_hull_meV_per_atom": 72, "magnetic_order": "none"}, "notes_on_the_results": {"notes": ["No value is given. In r²SCAN it has an imaginary harmonic phonon, of 3.2i meV at Γ. The crystal may distort, or be held by its atoms' own motion, or the functional may be wrong. A mode this small can also come from too few k-points. In that phonon, Sn has 84% of the atoms' mean square displacement. That displacement is 100% along c. Of the mean square motion between Sn and its nearest neighbours (Sr, Sn and Y), 38% is along the bonds and the rest across them."]}, "run_times": {"this_property": ["r²SCAN single point, 2 runs (8 atoms): 7 s (75 k-points) and 22 s (432 k-points) on 4 vCPUs (Intel Xeon).", "r²SCAN relaxation (8 atoms, 192 k-points, 2 steps): 13 s on 4 vCPUs (Intel Xeon).", "r²SCAN DFPT electron–phonon coupling with its ground state, Boltzmann resistivity and Eliashberg equations, stopped early after an imaginary phonon (8 atoms, 64 k-points, 8-point q-mesh): 2.7 min on 16 vCPUs (Intel Xeon).", "Together these used 47 vCPU-minutes."]}}